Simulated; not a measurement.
{"formula": "ScRu6P4", "space_group": "P-6m2", "property": "Raman spectrum", "method": {"name": "harmonic modes at Γ, from force constants by perturbation theory in r²SCAN", "program": "The DFT code, with our own scripts for the modes and their symmetries", "known_error": "In our tests on 8 metals, half of 23 measured Raman lines were met within 2.1%, but three were 13 to 15% off."}, "notes": ["Only a few kinds of bond are examined in naming a mode's motion, so it may also stretch others.", "The lines' areas aren't calculated.", "The k-points can move a metal's low modes far: in our tests a denser mesh raised one by half in one metal, and made a large imaginary one real in another."], "caution": "Some of these results are doubtful; see the notes after them.", "values": {"lines_allowed_by_symmetry": 13, "strongest_line_cm-1": null, "strongest_line_percent_of_area": null, "strongest_line_efficiency_1e-9_per_cm_per_sr": null, "total_efficiency_1e-9_per_cm_per_sr": null, "lines": [{"frequency_cm-1": 124, "symmetry": "E′", "kinetic_energy_and_motion": "Sc 50%, Ru 48%"}, {"frequency_cm-1": 144, "symmetry": "E″", "kinetic_energy_and_motion": "Ru 98%"}, {"frequency_cm-1": 165, "symmetry": "E′", "kinetic_energy_and_motion": "Ru 61%, Sc 31%"}, {"frequency_cm-1": 209, "symmetry": "E″", "kinetic_energy_and_motion": "Ru 91%"}, {"frequency_cm-1": 213, "symmetry": "E′", "kinetic_energy_and_motion": "Ru 83%"}, {"frequency_cm-1": 229, "symmetry": "E′", "kinetic_energy_and_motion": "Ru 71%, P 28%"}, {"frequency_cm-1": 231, "symmetry": "A1′", "kinetic_energy_and_motion": "Ru 97%"}, {"frequency_cm-1": 259, "symmetry": "A1′", "kinetic_energy_and_motion": "Ru 100%"}, {"frequency_cm-1": 311, "symmetry": "E′", "kinetic_energy_and_motion": "P 63%, Ru 35%; stretches Ru–P"}, {"frequency_cm-1": 319, "symmetry": "E″", "kinetic_energy_and_motion": "P 90%; stretches Ru–P"}, {"frequency_cm-1": 340, "symmetry": "E′", "kinetic_energy_and_motion": "P 82%; stretches Ru–P"}, {"frequency_cm-1": 341, "symmetry": "A1′", "kinetic_energy_and_motion": "P 97%"}, {"frequency_cm-1": 452, "symmetry": "E′", "kinetic_energy_and_motion": "P 92%; stretches Ru–P"}], "optical_modes_by_where_symmetry_allows_them": {"Raman": "3A1′ + 3E″", "infrared": "4A2″", "Raman and infrared": "7E′", "neither Raman nor infrared": "3A2′"}}, "structure": {"cell": {"a": 6.89, "c": 3.648}, "sites": [["Sc", "1a", 0, 0, 0], ["Ru", "3j", 0.5359, 0.4641, 0], ["Ru", "3k", 0.1968, 0.8032, 0.5], ["P", "1c", "1/3", "2/3", 0], ["P", "3k", 0.8141, 0.1859, 0.5]], "relaxed_in": "r²SCAN", "starting_structure": "a calculated one from the Materials Project"}, "ground_state": {"method": "r²SCAN", "program": "dft", "energy_above_hull_meV_per_atom": 0, "magnetic_order": "none"}, "notes_on_the_results": {"notes": ["In r²SCAN the crystal has no gap, so any laser would be in resonance.", "A separate calculation of its harmonic spectrum, by frozen waves, found no imaginary mode at its own wavevectors."]}, "run_times": {"this_property": ["r²SCAN DFPT Γ-point phonons with their ground state (11 atoms, 686 k-points): 17 min on 16 vCPUs (AMD EPYC)."]}}